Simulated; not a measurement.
{"formula": "Ca2Ir2Ga3Sn", "space_group": "Cm", "property": "Mössbauer parameters", "of": {"nucleus": "119Sn"}, "method": {"name": "r²SCAN", "program": "dft", "known_error": "In our tests its isomer shifts missed 27 measured ones by 0.12 mm/s on average, and its splittings were typically a quarter off, and too large for tin(II)."}, "notes": ["The parameters are for atoms at rest. Velocities are for the γ ray of 23.87 keV. The splitting has the sign of eQVzz, for the excited level's tabulated quadrupole moment Q of −132 mb (Stone, IAEA, INDC(NDS)-0833, 2021).", "The isomer shift is against CaSnO₃ or SnO₂, from the density at the nucleus by a straight line that is fitted to the measured shifts of 27 sites. How well it ranks similar crystals hasn't been tested.", "Spin–orbit coupling is left out, which can move the gradients at and beside Ir and Sn. In our tests it moved some heavy elements' by next to nothing, and Bi's in Bi₂Se₃ by over half."], "values": {"sites": {"Sn": {"isomer_shift_mm_per_s": 1.78, "quadrupole_splitting_mm_per_s": -0.95, "Vzz_1e21_V_per_m2": 11.4, "asymmetry": 0.08, "Vzz_axis": "at 60° to its shortest bond (to Ir)"}}}, "structure": {"cell": {"a": 10.59, "b": 4.2, "c": 7.206, "beta": 90.28}, "sites": [["Ca", "2a", 0, 0, 0], ["Ca", "2a", 0.1311, 0, 0.5208], ["Ir", "2a", 0.2735, 0, 0.0163], ["Ir", "2a", 0.8474, 0, 0.5273], ["Ga", "2a", 0.3988, 0, 0.7166], ["Ga", "2a", 0.7211, 0, 0.8269], ["Ga", "2a", 0.7211, 0, 0.2141], ["Sn", "2a", 0.4231, 0, 0.3176]], "relaxed_in": "r²SCAN", "starting_structure": "a calculated one from the Open Quantum Materials Database"}, "ground_state": {"method": "r²SCAN", "program": "dft", "energy_above_hull_meV_per_atom": 28, "magnetic_order": "none"}, "notes_on_the_results": {"notes": ["By Löwdin's projections, Sn's valence shell holds 1.33 s and 2.73 p electrons, of which the p orbital along the axis of Vzz holds 0.86 electrons, and the two across it 0.94 each on average. These counts move charge from anions to cations, so they compare only between sites with like neighbours, and to about 0.03 electron. In our tests an imbalance of under 0.2 electron followed the gradient poorly. In a few test crystals an s electron was worth about +3.6 mm/s of shift, and a p electron −0.4."]}, "run_times": {"this_property": ["r²SCAN single point with electric field gradients, 2 runs (8 atoms): 29 s (1,296 k-points) and 34 s (2,520 k-points) on 16 vCPUs (AMD EPYC).", "r²SCAN single point (8 atoms, 576 k-points): 19 s on 16 vCPUs (AMD EPYC).", "Together these used 22 vCPU-minutes."]}}